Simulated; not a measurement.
{"material": "amorphous Zn₅₃Ga₃₉Sn₈ oxide", "nominal_atomic_percent": {"Ga": 17.14, "O": 56.04, "Sn": 3.52, "Zn": 23.3}, "how_its_cells_were_made": "The learned potential PET-MAD-S 1.6 cooled 6 melts of about 99 atoms (starting temperature 2700 to 3500 K) at 58 to 77 K/ps, with its pressure corrected to DFT's, to 45% of their starting temperature, and then to 300 K in a few ps. VASP, in r²SCAN+rVV10 without spin, then relaxed each glass's atoms and volume at 0 K. Springs kept the hot anions from pairing. So fast a quench leaves more disorder than a real glass has, and the composition may really crystallise or unmix.", "cell": "Number 3 of 6. One cell's values scatter about the glass's.", "atoms_in_the_cell": {"Ga": 18, "O": 56, "Sn": 3, "Zn": 23}, "structure": {"method": "A learned potential's quench, last relaxed in r²SCAN+rVV10 by our DFT code.", "cubic_cell_side_angstrom": 10.612, "positions_angstrom": {"Ga": [[9.58, 5.82, 9.57], [1.73, 5.86, 5.66], [8.53, 3.1, 1.5], [7.02, 4.66, 3.56], [5.3, 5.34, 8.36], [5.24, 9.67, 4.35], [10.32, 4.0, 4.08], [5.15, 2.26, 7.68], [6.97, 6.0, 0.48], [8.46, 8.68, 0.63], [6.43, 6.9, 5.28], [6.47, 8.08, 8.86], [4.36, 6.14, 2.3], [5.62, 8.85, 1.33], [2.35, 3.68, 2.94], [1.11, 8.0, 7.97], [2.54, 10.51, 5.86], [1.04, 9.6, 0.08]], "O": [[4.12, 0.35, 5.06], [6.81, 4.57, 1.63], [2.18, 0.32, 9.91], [2.2, 6.66, 7.32], [4.14, 2.98, 6.34], [3.81, 4.38, 1.93], [7.68, 1.32, 9.33], [6.73, 6.23, 9.23], [5.21, 5.92, 6.6], [10.38, 1.72, 8.61], [10.03, 7.08, 8.26], [1.9, 8.39, 9.63], [1.35, 4.31, 7.01], [5.55, 6.99, 1.13], [5.78, 3.29, 3.92], [0.65, 5.57, 10.3], [10.18, 1.97, 1.26], [2.39, 1.91, 2.3], [0.75, 4.48, 2.37], [10.56, 5.74, 4.96], [1.98, 3.3, 9.86], [4.4, 9.01, 2.86], [6.7, 0.19, 4.19], [1.58, 10.14, 4.31], [2.73, 4.56, 4.6], [4.66, 2.15, 0.5], [0.19, 9.16, 6.9], [4.83, 0.69, 8.58], [7.59, 5.49, 5.14], [9.82, 9.76, 0.01], [6.88, 9.08, 10.33], [7.44, 8.92, 7.61], [8.7, 3.8, 3.2], [0.91, 2.57, 4.23], [0.34, 7.73, 2.63], [8.94, 4.03, 10.58], [5.95, 3.61, 8.66], [2.79, 7.01, 1.94], [9.51, 0.2, 3.37], [1.66, 9.99, 1.76], [5.5, 5.98, 3.79], [5.46, 8.37, 5.58], [8.98, 4.65, 8.15], [8.86, 0.44, 6.3], [7.4, 9.05, 2.14], [4.69, 8.07, 8.56], [8.39, 8.0, 5.09], [1.75, 1.27, 6.81], [2.86, 9.35, 7.22], [7.2, 1.8, 1.46], [2.55, 7.43, 4.87], [6.57, 1.71, 6.62], [4.53, 10.0, 0.34], [3.85, 5.27, 9.42], [8.66, 6.83, 0.39], [9.5, 3.43, 5.76]], "Sn": [[3.64, 9.68, 9.08], [2.23, 8.5, 3.19], [0.7, 0.93, 2.95]], "Zn": [[3.28, 0.82, 1.0], [7.77, 0.35, 2.52], [0.49, 3.61, 0.44], [4.63, 4.56, 5.21], [5.46, 1.72, 4.97], [8.2, 2.17, 5.8], [3.75, 3.76, 10.56], [9.82, 7.39, 4.03], [1.01, 6.27, 1.47], [7.83, 3.3, 9.06], [6.01, 0.98, 10.31], [7.42, 0.22, 7.7], [2.21, 2.95, 5.88], [2.02, 5.15, 8.75], [3.87, 7.67, 6.62], [10.56, 0.42, 7.12], [9.42, 1.07, 10.19], [8.46, 9.92, 4.8], [10.39, 3.35, 7.56], [1.77, 1.8, 8.74], [9.09, 8.26, 7.01], [9.07, 5.32, 6.35], [5.5, 2.95, 2.0]]}}, "density": {"method": "The volume that VASP's r²SCAN+rVV10 gave after the learned potential's quench.", "known_error": "It was 4% from the measured density (root mean square) in 45 oxide glasses and dense films.", "g_per_cm3": 5.57}, "thermal_conductivity": {"method": "Calculated by the harmonic theory of Allen and Feldman, in r²SCAN+rVV10 without spin, by our plane-wave PAW DFT code. That relaxed the cell's atoms again at its volume, to 0.003 eV/Å, and found its force constants by perturbation theory, at 500 eV and Γ. They were interpolated to 4×4×4 wavevectors, with the long-ranged forces of the Born charges. A mode's diffusivity sums its couplings to the others by the heat flux, and we gave that sum's delta function a Gaussian's standard deviation of 1 meV, which is four spacings of the lower half of the modes. The modes have Bose–Einstein statistics, and the structure is frozen at every temperature. Anharmonicity, the long free paths of sound waves, any electrons' heat and a film's interfaces are left out.", "known_error": "It usually reads low, and it failed its check on films. For about 55 bulk oxide glasses at room temperature, it gave a median 0.8 of the measured value, and 0.65 to 1.1 for eight in ten. About a quarter of those were measured as diffusivities, which we multiplied by our own heat capacities. For 19 oxide and nitride films the median was 0.8 too, but that range was 0.5 to 1.6, and it predicted the changes between one laboratory's films no better than assuming none. In–Zn and In–Ga–Zn oxides read 0.45 to 0.75, and no oxide of Hf or Zr could be checked. Other temperatures are nearly unchecked, and the cold values can be much lower still, as Si₃N₄'s was at 100 K.", "at_300_k_w_per_m_k": 0.834, "along_x_y_and_z_at_300_k_w_per_m_k": [0.854, 0.827, 0.821], "by_temperature_w_per_m_k": {"100 K": 0.48, "150 K": 0.627, "200 K": 0.724, "250 K": 0.789, "300 K": 0.834, "400 K": 0.889, "500 K": 0.918, "600 K": 0.935}}, "dielectric_response": {"method": "Perturbation theory in r²SCAN+rVV10 by our DFT code, on a shifted 2×2×2 mesh, with the ions' part from the harmonic modes at Γ. One soft mode can dominate that part in a cell.", "known_error": "These weren't themselves checked against measurements. In 356 oxide cells both constants were a median 2% above those of a method in VASP, whose static constant erred by about 25% against measured oxides. That one was 1.6 to 1.8 times too high for five of nine films with much La or Zr, and only 0.4 to 0.6 of the four highest measured constants, those of Nb₂O₅, SrTa₂O₆, LaLuO₃ and a bismuth borate.", "electronic_dielectric_constant": 3.95, "static_dielectric_constant": 12.8, "mean_born_charges_e": {"Ga": 2.93, "O": -2.02, "Sn": 4.05, "Zn": 2.1}}, "run_times": ["r²SCAN+rVV10 relaxation, perturbation theory with a field and Allen–Feldman sums in our DFT code (100 atoms): 592 s on 16 vCPUs (AMD EPYC)."]}